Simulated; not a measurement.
{"formula": "Y6Ni20P13", "space_group": "P-6", "property": "relaxed structure and formation energy", "method": {"name": "r²SCAN", "program": "dft", "known_error": "On compounds other than oxides and halides in our tests, it missed measured formation enthalpies by 0.06 eV per atom and volumes by 1.6% on average. Its competing phases and elements may have used any of our builds. Put on one zero, their energies agreed within 0.13 meV per atom in nine of ten, but about one magnetic run in fifty ended in another state."}, "notes": ["A learned potential took the relaxation's first steps, and DFT finished it. No distortion of lower symmetry was looked for, except any that an order of spins or orbitals brings, so the crystal may be unstable against one.", "The hull is built from a list of measured and predicted phases of these elements, in the same method. Most of those were relaxed by a learned potential and then loosely by DFT, which in a few left the potential's cell as it was.", "In our tests the cohesive energies of 22 transition metals missed by 0.4 eV per atom on average, and a compound carries its elements' errors in proportion.", "The states at the Fermi level are averaged over about 0.1 eV.", "A label such as Y1 counts that element's sites, in the structure's order.", "The formation energy is relative to hcp Y (ferromagnetic in r²SCAN, unlike the real metal; the moments lower that metal by about 40 meV per Y atom), ferromagnetic fcc Ni and black P (measured enthalpies usually start from red P or else from white P, which lies higher).", "Our list of phases has no other structure of this formula, so none was compared."], "structure": {"cell": {"a": 12.578, "c": 3.743}, "sites": [["Y", "3j", 0.1365, 0.5215, 0], ["Y", "3k", 0.1971, 0.1457, 0.5], ["Ni", "1a", 0, 0, 0], ["Ni", "1d", "1/3", "2/3", 0.5], ["Ni", "3j", 0.1053, 0.7504, 0], ["Ni", "3j", 0.3477, 0.0928, 0], ["Ni", "3j", 0.5622, 0.1383, 0], ["Ni", "3k", 0.0783, 0.3112, 0.5], ["Ni", "3k", 0.4214, 0.4038, 0.5], ["Ni", "3k", 0.5184, 0.262, 0.5], ["P", "1e", "2/3", "1/3", 0], ["P", "3j", 0.0517, 0.1963, 0], ["P", "3j", 0.3844, 0.2867, 0], ["P", "3k", 0.1899, 0.7203, 0.5], ["P", "3k", 0.4349, 0.0563, 0.5]], "relaxed_in": "r²SCAN", "before_relaxation": {"source": "a calculated one from the Materials Project", "space_group": "P-6", "cell": {"a": 12.648, "c": 3.755}, "sites": [["Y", "3j", 0.137, 0.5215, 0], ["Y", "3k", 0.1973, 0.1455, 0.5], ["Ni", "1a", 0, 0, 0], ["Ni", "1d", "1/3", "2/3", 0.5], ["Ni", "3j", 0.1045, 0.7496, 0], ["Ni", "3j", 0.3465, 0.0912, 0], ["Ni", "3j", 0.5616, 0.1378, 0], ["Ni", "3k", 0.0799, 0.3114, 0.5], ["Ni", "3k", 0.4206, 0.4042, 0.5], ["Ni", "3k", 0.5148, 0.2608, 0.5], ["P", "1e", "2/3", "1/3", 0], ["P", "3j", 0.0524, 0.1958, 0], ["P", "3j", 0.3847, 0.2857, 0], ["P", "3k", 0.1901, 0.7198, 0.5], ["P", "3k", 0.4341, 0.0548, 0.5]]}}, "values": {"formation_energy_eV_per_atom": -0.968, "energy_above_hull_meV_per_atom": 0, "cohesive_energy_eV_per_atom": 5.12, "band_gap_eV": 0.0, "states_at_fermi_level_per_eV_per_atom": 0.54, "unenhanced_sommerfeld_coefficient_mJ_per_K2_per_mol_of_atoms": 1.28, "density_g_per_cm3": 6.83, "volume_Å3_per_atom": 13.15, "magnetic_order": "none", "dimensions_of_bonding": 3, "is_polar": false, "nearest_neighbours_Å": {"Ni–P": 2.13, "Y–P": 2.83}, "neighbours": {"Y1": "6 P (2 at 2.87, 2 at 2.89 and 2 at 2.92 Å) and 10 Ni at 2.91 to 3.15 Å [YP₆ trigonal prism; 2 more P at 3.68 Å]", "Y2": "6 P (2 at 2.83, 2 at 2.90 and 2 at 2.91 Å) and 9 Ni at 2.91 to 3.11 Å [YP₆ trigonal prism; 2 more P at 3.67 to 3.68 Å]", "Ni1 and Ni2": "3 P at 2.22 Å and 6 Y at 2.91 Å [NiP₃ trigonal plane]", "Ni3 and Ni6": "4 P at 2.24 to 2.31 Å, 4 Ni at 2.67 to 2.70 Å and 4 Y at 3.02 to 3.11 Å [NiP₄ tetrahedron]", "Ni4 and Ni7": "4 P at 2.24 to 2.33 Å, 5 Ni at 2.46 to 2.84 Å and 3 Y at 2.97 to 3.15 Å [NiP₄ tetrahedron, angles 107 to 114°]", "Ni5": "4 P (1 at 2.13, 1 at 2.20 and 2 at 2.34 Å), 7 Ni at 2.46 to 2.70 Å and 1 Y at 3.03 Å [NiP₄ tetrahedron, uneven bonds, angles 99 to 114°]", "Ni8": "5 P (1 at 2.25, 2 at 2.47 and 2 at 2.64 Å) and 9 Ni at 2.62 to 2.84 Å", "P1": "9 Ni (3 at 2.13 and 6 at 2.47 Å)", "P2 and P4": "5 Ni at 2.22 to 2.31 Å and 4 Y at 2.89 to 2.92 Å", "P3": "7 Ni (5 at 2.20 to 2.28 and 2 at 2.64 Å) and 2 Y at 2.83 Å", "P5": "7 Ni at 2.24 to 2.34 Å and 2 Y at 2.87 Å"}, "shortest_distances_of_other_pairs_Å": {"Y–Y": 3.74}, "lowest_mixture_of_other_formulas": [{"formula": "YNi3P2", "space_group": "C2/m", "share_of_atoms": 0.538, "formation_energy_eV_per_atom": -0.985, "structure_is_from": "Alexandria"}, {"formula": "Y5Ni19P12", "space_group": "P-62m", "share_of_atoms": 0.462, "formation_energy_eV_per_atom": -0.919, "structure_is_by_analogy": true}], "energy_above_that_mixture_meV_per_atom": -14}, "notes_on_the_results": {"notes": ["Through its 6 P, each Y shares faces with 2 Y, edges with 2 Y and 10 Ni, and corners with 4 Y (Y–P–Y 135°) and 14 Ni. Through its 3 to 5 P, each Ni shares edges with 1 to 6 Y and 0 to 11 Ni, and corners with 0 to 6 Y and 10 to 12 Ni (Ni–P–Ni 106 to 147°).", "The relaxed crystal is itself among the listed phases, one from the Materials Project, and the Materials Project or the COD lists a sample in its space group.", "No lower state came from starting with parallel or opposed spins."]}, "run_times": {"relaxation_and_ground_state": ["The learned potential PET-OMat, first guess at the structure, which DFT may not use (39 atoms): 13 s on 4 vCPUs (AMD EPYC).", "r²SCAN single point, 12 runs: from 20 s (39 atoms, 90 k-points, light settings) to 1.9 min (78 atoms, 45 k-points, spin-polarised, light settings) on 16 vCPUs (AMD EPYC), summing to 10 min.", "r²SCAN relaxation (39 atoms, 90 k-points, 5 steps): 52 s on 16 vCPUs (AMD EPYC).", "r²SCAN single point with band energies (39 atoms, 176 k-points, bands at 76 k-points): 76 s on 16 vCPUs (AMD EPYC).", "Together these used 3.3 vCPU-hours."]}}